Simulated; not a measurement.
{"formula": "FeTe2", "space_group": "Pnnm", "property": "the gap and the moments in a hybrid functional", "method": {"name": "a hybrid functional, starting from the crystal as relaxed in r²SCAN", "program": "dft", "settings": {"hybrid": "r2SCAN0"}, "run_in": "r²SCAN0", "as_run": ["The DFT code calculated the crystal as relaxed in r²SCAN, with no atom moved, in r²SCAN0, which has 25% exact exchange at every range, with the rest of exchange and correlation from r²SCAN."], "in_general": "Bands and any moments are made self-consistent in the hybrid from the ground state's magnetic order, with atoms held and without spin–orbit coupling. The less a crystal screens, the more exact exchange it needs. In our tests against 125 nonmagnetic solids' measured gaps, HSE06 was mostly nearer where PBE0 gave under 5 eV, which averaged 0.5 too wide. PBE0 was nearer above. Beyond 6.5 eV both fell short. The DFT code gives the levels and the moments, and our own scripts find the band edges among them.", "caveats": ["If this gap lies between the filled and the empty d levels of Fe, a hybrid may overstate it, since in pyrite HSE06 sets such levels over 1 eV farther apart than GW does (Zhang and Jiang, 2021, Front. Chem. 9, 747972).", "Spin–orbit coupling, which is left out, may narrow this gap. In our tests on 257 tellurides, pooled over methods from PBE and r²SCAN to hybrids and G₀W₀, it took 0.2 eV off the gap in the median, and up to 0.6."]}, "notes": ["The DFT code calculated the crystal as relaxed in r²SCAN, with no atom moved, in r²SCAN0, which has 25% exact exchange at every range, with the rest of exchange and correlation from r²SCAN."], "values": {"band_gap_by_r²SCAN0_in_eV": 1.89}, "structure": {"cell": {"a": 5.246, "b": 6.246, "c": 3.88}, "sites": [["Fe", "2a", 0, 0, 0], ["Te", "4g", 0.2241, 0.363, 0]], "relaxed_in": "r²SCAN", "starting_structure": "a calculated one from the Materials Project"}, "notes_on_the_results": {"notes": ["Band gap (r²SCAN0): 1.89 eV, indirect, from a point near k = (0.29, 0, 0) to a point near k = (0, 0.4, 0). The least direct gap is 2.32 eV, at a point near k = (0.29, 0, 0). If this gap lies between the filled and the empty d levels of Fe, a hybrid may overstate it, since in pyrite HSE06 sets such levels over 1 eV farther apart than GW does (Zhang and Jiang, 2021, Front. Chem. 9, 747972). Spin–orbit coupling, which is left out, may narrow this gap. In our tests on 257 tellurides, pooled over methods from PBE and r²SCAN to hybrids and G₀W₀, it took 0.2 eV off the gap in the median, and up to 0.6. r²SCAN's own gap is 0.43 eV, from a point near k = (0.29, 0, 0) to the zone-boundary point k = (0, 0.5, 0.5), and its least direct gap is 0.90 eV. Here k is in the reciprocal axes of the conventional cell."]}, "run_times": {"this_calculation": ["r²SCAN0 single point (6 atoms, 175 k-points): 12 s on 16 vCPUs (AMD EPYC).", "r²SCAN0 single point with band energies (6 atoms, 175 k-points, bands at 12 k-points): 21 s on 16 vCPUs (AMD EPYC).", "Together these used 8.8 vCPU-minutes."]}}